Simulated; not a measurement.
{"formula": "Ba2B2O5", "space_group": "P2_1/c", "property": "surface energy and band edges", "of": {"face": "(0 0 1)", "termination": "O, with Ba at 0.08 Å beneath it as cut"}, "method": {"name": "r²SCAN on a slab, with HSE06 for the band edges that are marked so", "program": "dft", "known_error": "In our tests on ten faces, ionisation energies were on average 0.4 eV off in HSE06 and 0.8 in r²SCAN, and up to 1.1 and 1.7 too low (MgO), and seven faces' affinities 0.3 and 0.4 eV off on average, and up to 0.9 and 1.2; the surface energy is untested."}, "notes": ["The band edges are the crystal's own, and leave out the face's states in the gap.", "The cut breaks 12.8 Ba–O (2.64 to 2.87 Å) bonds per nm², for the two new faces together.", "The slab is bare and stoichiometric. A learned potential (PET-OMat) chose its cut and starting positions, from which r²SCAN relaxed it, with its middle held. A reconstruction may have been missed.", "The remaining notes are on the crystal's structure and ground state.", "The gap in r²SCAN is typically 20 to 30% too narrow, by our tests."], "values": {"surface_energy_J_per_m2": 0.51, "ionisation_energy_eV": 4.71, "electron_affinity_eV": 0.09, "ionisation_energy_hse06_eV": 5.51, "electron_affinity_hse06_eV": -0.23, "filled_surface_states_above_valence_top_eV": 0.2, "tensile_surface_stress_averaged_over_directions_N_per_m": 1.0, "outer_atoms_move_out_from_slab_middle_A": {"O": 0.0}}, "structure": {"cell": {"a": 8.467, "b": 5.517, "c": 12.229, "beta": 92.04}, "sites": [["Ba", "4e", 0.1164, 0.0337, 0.3661], ["Ba", "4e", 0.3793, 0.5761, 0.1531], ["B", "4e", 0.1604, 0.0334, 0.079], ["B", "4e", 0.3354, 0.5598, 0.4048], ["O", "4e", 0.1056, 0.6103, 0.6598], ["O", "4e", 0.1483, 0.2222, 0.5731], ["O", "4e", 0.2433, 0.6033, 0.4982], ["O", "4e", 0.3555, 0.1615, 0.8603], ["O", "4e", 0.3904, 0.7329, 0.8586]], "relaxed_in": "r²SCAN", "starting_structure": "a calculated one from the Materials Project", "slab": {"atoms": 72, "thickness_A": 24.4, "surface_cell": {"a": 5.52, "b": 8.47, "gamma": 90.0}}}, "ground_state": {"method": "r²SCAN", "program": "dft", "energy_above_hull_meV_per_atom": 4, "magnetic_order": "none"}, "notes_on_the_results": {"notes": ["Another cut of this face gives 0.46 J/m²."]}, "run_times": {"this_property": ["The learned potential PET-OMat, first guess at the structure, which DFT may not use (36 atoms): 10 s on 4 vCPUs (Intel Xeon).", "The learned potential PET-OMat, screening and relaxations of candidate slabs, 4 runs: from 9 s (at most 128 atoms) to 15 min (at most 128 atoms, 13 faces) on 16 vCPUs (Intel Xeon), summing to 24 min.", "r²SCAN relaxation in a fixed cell, 7 runs (cell with vacuum): from 16 s (36 atoms, 6 k-points, 7 steps) to 4.2 min (144 atoms, 4 k-points, 15 steps) on 16 vCPUs (AMD EPYC), summing to 7.1 min.", "r²SCAN single point, 10 runs: from 12 s (36 atoms, 32 k-points) to 71 s (144 atoms, 4 k-points, cell with vacuum) on 16 vCPUs, summing to 4.4 min.", "r²SCAN single point, 3 runs (36 atoms): from 24 s (6 k-points, cell with vacuum) to 25 s (24 k-points) on 4 vCPUs (AMD EPYC), summing to 74 s.", "r²SCAN single point with band energies, 3 runs (cell with vacuum): from 65 s (72 atoms, 12 k-points, bands at 22 k-points) to 2.1 min (108 atoms, 8 k-points, bands at 18 k-points) on 16 vCPUs, summing to 4.3 min.", "r²SCAN single point with band energies, 2 runs (36 atoms, bands at 1 k-point): 11 s (12 k-points) and 14 s (18 k-points) on 4 vCPUs (AMD EPYC).", "HSE06 single point with band energies (36 atoms, 12 k-points, bands at 2 k-points): 28 s on 16 vCPUs (AMD EPYC).", "HSE06 single point, 3 runs (cell with vacuum): from 28 s (36 atoms, 6 k-points) to 52 s (72 atoms, 3 k-points) on 16 vCPUs (AMD EPYC), summing to 2.1 min.", "Together these used 11 vCPU-hours.", "These runs were for 4 cuts of its faces together."]}}